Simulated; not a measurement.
{"formula": "Nb2AuB2", "space_group": "Cmmm", "property": "electric field gradients and quadrupole couplings", "method": {"name": "r²SCAN", "program": "dft", "known_error": "These runs use's own PAW data, which differ from the ground state's."}, "notes": ["The gradients are for atoms at rest. Vzz is the tensor's principal value of largest size. A coupling is the size of eQVzz/h, for the isotope's tabulated quadrupole moment Q (Stone, IAEA, INDC(NDS)-0833, 2021).", "Spin–orbit coupling is left out, which can move the gradients at and beside Au. In our tests it moved some heavy elements' by next to nothing, and Bi's in Bi₂Se₃ by over half."], "caution": "Some of these results are doubtful; see the notes after them.", "values": {"sites": {"Nb": {"Vzz_1e21_V_per_m2": -5.07, "asymmetry": 0.91, "isotope": "93Nb", "quadrupole_coupling_size_MHz": 39.2, "highest_NQR_line_MHz": 6.08}, "Au": {"Vzz_1e21_V_per_m2": 9.7, "asymmetry": 0.69, "Vzz_axis": "along b (towards a neighbouring B)", "isotope": "197Au", "quadrupole_coupling_size_MHz": 128, "highest_NQR_line_MHz": 69.1}, "B": {"Vzz_1e21_V_per_m2": 0.45, "asymmetry": 0.33, "isotope": "11B", "quadrupole_coupling_size_MHz": 0.439, "highest_NQR_line_MHz": 0.223}}}, "structure": {"cell": {"a": 3.051, "b": 12.744, "c": 3.272}, "sites": [["Nb", "4i", 0, 0.1472, 0], ["Au", "2c", 0.5, 0, 0.5], ["B", "4j", 0, 0.2815, 0.5]], "relaxed_in": "r²SCAN", "starting_structure": "a calculated one from the Open Quantum Materials Database"}, "ground_state": {"method": "r²SCAN", "program": "dft", "energy_above_hull_meV_per_atom": 89, "magnetic_order": "none"}, "notes_on_the_results": {"notes": ["By Löwdin's projections in the DFT code, Au's d orbitals hold 9.53 electrons, and dxy + dx²−y² − (dxz + dyz)/2 − dz² is +0.04, with z along the axis of Vzz. These counts move charge from anions to cations, so they compare only between sites with like neighbours, and to about 0.03 electron. A positive imbalance makes Vzz more positive, but uneven p orbitals, which aren't counted, often outweigh it.", "The gradient at Au is less sure than the known error says. Those of linear gold(I) were 11 to 38% too small, and those of square-planar gold(III) up to 1.9 mm/s off, most of all where the measured one is near zero.", "At Nb and B, a coarser mesh of k-points may change the gradient by up to a quarter, or by 0.04 × 10²¹ V/m² where it is small.", "Where the asymmetry is near 1, Vzz's sign and axis say little."]}, "run_times": {"this_property": ["r²SCAN single point with electric field gradients (5 atoms, 6,318 k-points): 78 s on 4 vCPUs (Intel Xeon).", "r²SCAN single point with electric field gradients on a coarser k-mesh as a check (5 atoms, 2,940 k-points): 34 s on 4 vCPUs (Intel Xeon).", "r²SCAN single point (5 atoms, 1,440 k-points): 18 s on 4 vCPUs (Intel Xeon).", "Together these used 8.7 vCPU-minutes."]}}